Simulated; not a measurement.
{"formula": "La3Ni2", "space_group": "C2/m", "property": "orbital make-up of the electronic states", "method": {"name": "r²SCAN, with Löwdin's projections of the states", "program": "our DFT code", "known_error": "In our tests on 61 crystals, our DFT code and VASP agreed within 0.05 eV on a centre and 1 point on a share nine times in ten, but another choice of orbitals often changes a share by 10 to 60% of itself, and typically moves a centre by 0.1 eV, or by 0.3 for an early metal's d and 0.7 for a metal's p."}, "notes": ["Our DFT code projects the states on free atoms' orbitals, made orthogonal by Löwdin's method, and our own script averages over energy, so counts and shares are approximate.", "A shell's centre is the mean energy of the middle 80% of its filled states, over all its element's atoms, and its marks are the means around their 10% and 90% points. Its count includes its share of the bonds, so a formally empty shell has one too.", "Energies are from the Fermi level, and states are counted down to −12 eV, or −17 for La 5d. A shell may have gaps between its marks, so its centre is a mean and needn't be a level. Weight in a distant band can pull a mark far out, and the centre too.", "Densities of states are of both spins, and are converged to about 5%, except beside narrow peaks and in dips. Those at the Fermi level are averaged over about 0.1 eV, so beside a steep edge they take in its tail.", "The rest of the states lies in shells that aren't named, such as most elements' outer s, or in no orbital, as between the atoms. Most metals' empty p shells aren't projected on, so their neighbours' counts and shares take in part of that weight.", "The d shell of La is wide enough to take in part of the neighbours' states, so its weight in the filled states and at the Fermi level can be too high.", "The f shell of La is empty in the free atom, so its count is mixed in from other states, and its weight in the filled states and at the Fermi level depends much on the projection."], "caution": "The crystal's structure or ground state is in some doubt; see the notes after the results.", "structure": {"cell": {"a": 14.037, "b": 3.81, "c": 10.349, "beta": 109.83}, "sites": [["La", "4i", 0.1072, 0, 0.182], ["La", "4i", 0.3596, 0, 0.1328], ["La", "4i", 0.3713, 0, 0.4891], ["Ni", "4i", 0.0317, 0, 0.6414], ["Ni", "4i", 0.2388, 0, 0.7347]], "relaxed_in": "r²SCAN", "starting_structure": "a calculated one from the Open Quantum Materials Database"}, "values": {"filled_shells": {"La 5d": {"electrons_per_atom": 2.3, "centre_eV": -1.63, "lower_mark_eV": -3.3, "upper_mark_eV": -0.3}, "La 4f": {"electrons_per_atom": 0.2, "centre_eV": -1.44, "lower_mark_eV": -2.7, "upper_mark_eV": -0.2}, "Ni 3d": {"electrons_per_atom": 8.8, "centre_eV": -1.93, "lower_mark_eV": -2.5, "upper_mark_eV": -1.3}}, "states_at_the_fermi_level_per_eV_per_atom": 0.79, "mean_states_per_eV_per_atom_in_ranges_from_the_fermi_level": {"−1.5 to 0 eV": 1.03, "−0.3 to 0 eV": 0.88, "0 to 0.3 eV": 0.88, "0 to 1.5 eV": 1.21}, "shares_at_the_fermi_level_percent": {"La 5d": 66, "Ni 3d": 12, "La 4f": 6, "the rest": 16}, "states_at_the_fermi_level_per_eV_per_atom_of_its_element": {"La 5d": 0.87, "La 4f": 0.085, "Ni 3d": 0.24}}, "ground_state": {"method": "r²SCAN", "program": "our DFT code", "energy_above_hull_meV_per_atom": 5, "magnetic_order": "ferromagnetic", "kind_of_order_is_decided_in_this_method": false}, "notes_on_the_results": {"notes": ["Within 1.5 eV of the Fermi level the density of states, per eV and atom and averaged over about 0.1 eV, is highest (2.93) at the lower end of that range. Within 1.5 eV of the Fermi level it is lowest (0.51) at −1.10 eV.", "The remaining notes are on the crystal's structure and ground state.", "The magnetic order is undecided, since a rougher run with opposed spins, which are slight within the atomic spheres, ended near or below parallel spins and wasn't followed up. DFT often gives a metal weak moments that the real one lacks, so this one's may not be real."]}, "run_times": {"this_property": ["Our DFT code, r²SCAN single point with density of states (10 atoms, 400 k-points, 2,268-point k-mesh for the density of states, spin-polarised): 5.3 min on 16 vCPUs (AMD EPYC)."]}}